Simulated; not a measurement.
{"molecule": "CF3SF5", "what": "The cross section and rate for the ionisation of trifluoromethylsulfur pentafluoride by electrons, with its polarisability, in the gas", "formula": "CF8S", "smiles": "FC(F)(F)S(F)(F)(F)(F)F", "about": "Each species is calculated as one molecule in vacuum, in its lowest form found. Molecules are chosen to fill series, and some have never been made.", "series": ["The ions of the trifluoromethyl compounds CF3X, in the gas"], "method": {"structure": "The lowest form found of the neutral, a singlet, from starts that the learned potential OrbMol-v2 proposed. It was relaxed in ωB97X-D3(BJ), in PySCF.", "cross_section": "The binary-encounter-Bethe (BEB) model of Kim and Rudd (Phys. Rev. A 50, 3954), a formula with no fitted constant, on the binding and kinetic energies of Hartree–Fock orbitals from PySCF 2.15.1. Those are in def2-TZVP. The level with the largest share (98%) of the orbital that ωB97X-D3(BJ)'s ion lacks is moved to ωB97M-V's vertical ionisation energy, as is any that lies above that, and the others keep Hartree–Fock's energies, which are often too deep. The rates depend strongly on those levels, so they're rougher than the peak. It's the total over all the ions that a collision gives, but leaves out excitation followed by autoionisation. Orbitals of like energies are listed together. Atoms beyond Ne have that basis uncontracted, and SBKJC core potentials, after Huo and Kim (Chem. Phys. Lett. 319, 576). Ionisation from those cores is left out.", "on_G₀W₀'s_levels": "The same sum, on ωB97X-D3(BJ)'s orbitals in that basis, with their binding energies from PySCF's G₀W₀ (density-fitted, by analytic continuation), and with no level moved. Each estimates a band of the photoelectron spectrum, without spin–orbit coupling, though beyond about 20 eV a real band often breaks up into satellites. Levels that DFT puts deeper than 40 eV only keep DFT's energies, and are marked so. A level's make-up is Löwdin's, in the free atoms' orbitals.", "dipole_and_polarisability": "ωB97M-V without its VV10 term, in PySCF, with all electrons in x2c-TZVPPall and diffuse functions. The polarisability is the electronic part alone, from the dipole in small static fields."}, "checks_against_measurements": ["On 13 measured peak cross sections of main-group molecules (etchants, CO2 and halides of Si, Ga, Ge and Sn), BEB on Hartree–Fock's levels is off by a mean of 1.54 Å² (20.6%), and it misses the limits that were set beforehand (20% in values, 50% in their differences, and 85% of those with the right sign). Its mean signed error is -9.8%, and its largest is 3.71 Å². Its differences between related molecules are 38% off, and 10 of the 11 that are clearly not zero have the right sign. On those 13, BEB on G₀W₀'s levels is off by 22.7%, and misses the limits too. On 7 more (alcohols, oxides of nitrogen and C2H2), which are too few to judge, the two are off by 12.5% and 20.6%, or 16.1% and 19.5% with a rough value for SiMe4.", "The rates, and the cross sections away from the peak, aren't checked.", "On 240 measured photoelectron bands up to 20 eV, of 50 small closed-shell molecules with no metal (matched in order), G₀W₀ is off by a mean of 0.24 eV (1.6%) and at most 1.0 eV, which passes the limit of 3% that was set beforehand. On 58 measured first bands of closed shells, many with heavy atoms, G₀W₀ is off by a mean of 0.15 eV (1.3%) and at most 0.5 eV, which passes the limit of 3% that was set beforehand. Radicals' aren't checked.", "On 16 measured polarisabilities (of hydrides, halides, three metallocenes and OsO4), ωB97M-V is off by a mean of 0.31 Å³ (3.6%), which passes the limit of 6% that was set beforehand, as do its trends. It had no case like this one, so this counts as unchecked."], "doubts": ["Some of these results are doubtful; see the notes after them."], "vertical_ionisation_energy_eV": {"ωB97M-V": 13.69, "PBE0-D3(BJ)": 13.51, "r²SCAN-D4": 13.11, "B2GP-PLYP-D3(BJ)": 13.85}, "Hartree–Fock_orbitals_[binding_eV,kinetic_eV,electrons]": [[15.7, 74.6, 2, "moved to the ionisation energy"], [18.4, 96.8, 6], [18.9, 95.1, 2], [19.4, 90.3, 12], [19.9, 86.1, 2], [20.5, 85.7, 4], [21.7, 78.7, 6], [22.3, 75.2, 2], [23.8, 75.9, 4], [24.5, 71.0, 4], [25.3, 63.8, 2], [27.5, 77.8, 2], [30.5, 60.9, 2], [45.1, 107.5, 4], [46.0, 102.2, 8], [48.4, 90.3, 2], [49.1, 78.9, 2], [314.9, 436.5, 2], [717.8, 1013.4, 16]], "BEB_cross_section_Å²": {"15 eV": 0.0474, "20 eV": 0.368, "30 eV": 3.12, "50 eV": 7.16, "70 eV": 9.19, "100 eV": 10.4, "200 eV": 10.1, "500 eV": 6.95, "1000 eV": 4.5}, "its_peak": {"eV": 130, "Å²": 10.6}, "BEB_rate_coefficient_for_Maxwellian_electrons_m³_per_s": {"kT = 2 eV": {"value": 9.5e-18, "with_the_methods'_highest_and_lowest_ionisation_energies": [8.9e-18, 1.2e-17]}, "kT = 3 eV": {"value": 1.9e-16, "with_the_methods'_highest_and_lowest_ionisation_energies": [1.8e-16, 2.1e-16]}, "kT = 5 eV": {"value": 2.9e-15, "with_the_methods'_highest_and_lowest_ionisation_energies": [2.8e-15, 3e-15]}, "kT = 10 eV": {"value": 3.1e-14, "with_the_methods'_highest_and_lowest_ionisation_energies": [3.1e-14, 3.1e-14]}}, "on_G₀W₀'s_levels": {"G₀W₀_levels_[binding_eV,kinetic_eV,electrons,make-up]": [[14.1, 80.2, 2, "69% F 2p"], [15.8, 98.9, 6, "100% F 2p"], [16.5, 95.1, 4, "100% F 2p"], [16.9, 91.1, 10, "99% F 2p"], [18.0, 87.2, 6, "98% F 2p"], [18.9, 77.3, 4, "97% F 2p"], [19.4, 76.2, 4, "90% F 2p"], [21.5, 77.7, 4, "75% F 2p"], [22.0, 73.0, 4, "69% F 2p"], [22.7, 64.5, 2, "59% F 2p"], [24.6, 80.4, 2, "55% F 2p, 22% F 2s"], [27.1, 64.9, 2, "30% F 2p, 30% F 2s"], [38.6, 108.4, 4, "94% F 2s"], [39.6, 101.8, 8, "80% F 2s"], [40.8, 88.6, 2, "67% F 2s", "DFT's"], [41.5, 73.4, 2, "63% F 2s, 22% S 3s", "DFT's"], [288.0, 435.9, 2, "100% C 1s", "DFT's"], [675.7, 1012.8, 16, "100% F 1s", "DFT's"]], "BEB_cross_section_Å²": {"15 eV": 0.0273, "20 eV": 1.07, "30 eV": 4.8, "50 eV": 9.44, "70 eV": 11.6, "100 eV": 12.8, "200 eV": 12.1, "500 eV": 8.15, "1000 eV": 5.24}, "its_peak": {"eV": 121, "Å²": 12.9}, "BEB_rate_coefficient_for_Maxwellian_electrons_m³_per_s": {"kT = 2 eV": 1.8e-17, "kT = 3 eV": 3.6e-16, "kT = 5 eV": 4.9e-15, "kT = 10 eV": 4.5e-14}, "agreement": "Its first level, at 14.13 eV, is 3% above ωB97M-V's vertical ionisation energy. Its peak is 22% above that on Hartree–Fock's levels, and its rate at kT = 3 eV is 93% above theirs."}, "in_ωB97M-V": {"dipole_moment_D": 0.49, "mean_polarisability_Å³": 6.8}, "atoms_in_ωB97X-D3(BJ)_Å": "F 0.000 0.000 0.000; C -0.431 1.180 -0.417; F 0.168 2.128 0.286; F -0.131 1.327 -1.697; S -2.316 1.282 -0.149; F -2.218 2.829 0.177; F -2.064 0.936 1.381; F -2.590 1.634 -1.667; F -3.862 1.336 0.136; F -2.450 -0.260 -0.492", "notes_on_the_results": {"doubts": ["ωB97M-V probably spreads the hole over the fluorines too widely. For 112 smaller fluorides where r²SCAN is similarly low, its vertical ionisation energy was a median 0.31 eV (2%) below CCSD(T)'s, and mostly 0.1 to 0.5 eV."]}, "run_times": ["ωB97X-D3(BJ) relaxations of a neutral species, with its vibrations, and its single points in four functionals and with spin–orbit coupling, and its ions at that structure, its Hartree–Fock orbitals and its dipole in small fields, in PySCF (10 atoms): 1,090 s on 8 vCPUs (AMD EPYC).", "ωB97X-D3(BJ) single points of a neutral and its cation, with the neutral's Hartree–Fock orbitals and G0W0 levels, in PySCF (10 atoms): 113 s on 8 vCPUs (Intel Xeon)."]}